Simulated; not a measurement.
{"formula": "Ag2GeTe4", "space_group": "I-42m", "property": "optical response and colour of a metal", "method": {"name": "r²SCAN+rVV10", "program": "dft", "known_error": "In our tests on 21 metals, its reflectance near 633 nm missed the measured one by 4 percentage points in the median, but by 19 to 28 in copper, TiN and AuAl₂, and in an earlier test by 38 in VN."}, "notes": ["The spectrum is that of independent particles, without local fields or spin–orbit coupling. The free electrons' damping isn't calculated, but taken as 0.1 eV. The transitions between bands are smeared by 0.1 eV, and their lifetimes, which would smooth peaks and dips, are left out.", "A reflectance is a flat surface's at normal incidence, and the colour is that of its mirror reflection in daylight. They and ε are means over polarisations. The film is free-standing and has that mean ε, and the sunlight is AM1.5G. The sphere is far smaller than the wavelength, and a value for a range is a mean over photon energy. The dip is the lowest clear local minimum from 390 to 750 nm, and its place is only rough.", "r²SCAN+rVV10 puts the filled d bands of Ag too high, so any transitions from them begin too low, in a true metal by some tenths of an eV.", "The lowest plasmon is taken as the first energy at which ε₁ rises through zero with an ε₂ under 2, or under 5 if that zero is sharp. The strongest peak of energy loss can lie far higher. Over 8 eV ε₁ often grazes zero, so the plasmon can be many eV wide, and another zero could have counted. Its energy hasn't been tested against measurement."], "caution": "The crystal's structure or ground state is in some doubt; see the notes after the results.", "structure": {"cell": {"a": 5.828, "c": 12.451}, "sites": [["Ag", "4d", 0, 0.5, 0.25], ["Ge", "2a", 0, 0, 0], ["Te", "8i", 0.2285, 0.2285, 0.3926]], "relaxed_in": "r²SCAN+rVV10", "starting_structure": "a calculated one from the Alexandria database"}, "values": {"unscreened_plasma_energy_of_free_electrons_eV": 2.76, "least_unscreened_plasma_energy_over_polarisations_eV": 2.67, "polarisation_of_plasmon_and_onset": "none, as they are those of the mean ε", "lowest_plasmon_eV": 14.73, "interband_onset_eV": null, "reflectance_percent": {"450 nm": 23, "550 nm": 20, "633 nm": 33, "650 nm": 34}, "permittivity_at_633_nm": {"ε1": 0.07, "ε2": 5.7}, "dip_in_reflectance": {"wavelength_nm": 550, "reflectance_percent": 20}, "interband_ε2": {"0.5 eV": 38, "0.75 eV": 21, "1 eV": 17, "1.25 eV": 9.4, "1.5 eV": 8.4, "2 eV": 5.3, "3 eV": 5.1, "5 eV": 9.5}, "colour_CIELAB": {"L*": 55, "a*": 12, "b*": 0, "C*": 12}, "sunlight_absorbed_by_an_opaque_piece_percent": 58, "daylight_through_a_10_nm_film_percent": 64, "width_of_hyperbolic_range_eV": 0.0, "absorption_of_a_small_sphere_in_water_um2_per_um3": {"400 to 700 nm": 19, "700 to 1350 nm": 14}, "mean_interband_ε2_from_800_to_2500_nm": 16}, "ground_state": {"method": "r²SCAN+rVV10", "program": "dft", "energy_above_hull_meV_per_atom": 96, "magnetic_order": "none"}, "notes_on_the_results": {"notes": ["The free electrons' plasma energy is 2.76 eV (2.7 across c and 2.9 along c). The mean ε₁ first rises through zero at 1.94 eV, but with an ε₂ of 5.9 that is too damped to count as a plasmon. The lowest zero that is sharp, or has little loss, is the plasmon at 14.73 eV.", "Up to 8 eV, the mean ε₂ of the transitions between bands has a local peak of 9.5 at 5.0 eV. It is already over 1 at 0.3 eV, the lowest energy that is looked at, so no onset is given. A clear window, in which it stays under 1 just above the plasmon, is looked for only where the plasmon lies under 5 eV.", "At 633 nm, by axis, ε is 0.57 + 5.4i across c and −0.92 + 6.2i along c. Depending on the polarisation, it reflects 30% across c and 38% along c, a contrast of 8 points.", "Between 0.5 and 5 eV, a small sphere of it in water absorbs with its most prominent peak at 2.04 eV, where its cross-section for each volume is 27 μm² per μm³ and ε is −0.50 + 4.8i for the polarisation that absorbs most. By 5 eV that cross-section has risen further, to 42. The sphere's plasmon needs ε₁ near −3.5 and a small ε₂.", "From 5.68 eV to 6.19 eV, ε₁ is negative for one polarisation and positive for another, and that is the widest of several such stretches. But to count as hyperbolic it has to be larger in size than ε₂ in both, and no such range is 0.05 eV wide. Within that stretch it comes nearest at 5.84 eV, where ε is 0.97 + 6.9i across c and −1.5 + 9.3i along c.", "The remaining notes are on the crystal's structure and ground state.", "Spin–orbit coupling takes the ground state's density of states at the Fermi level from 0.77 to 0.60 per eV per atom. So large a change may come from a sharp peak, and is then unreliable."]}, "run_times": {"this_property": ["r²SCAN+rVV10 single point with independent-particle optics (7 atoms, 288 k-points, 144-point k-mesh for the optics, 117 bands, k·p interpolation between the k-points): 62 s on 4 vCPUs (Intel Xeon)."]}}